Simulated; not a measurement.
{"formula": "MgSe", "space_group": "Fm-3m", "property": "phonon spectrum", "method": {"name": "harmonic phonons by finite displacements in r²SCAN", "program": "The DFT code for the forces and phonopy 4.13 for the interpolation, with our own scripts for the force constants and sums", "known_error": "In our tests of r²SCAN on insulators without moments, the highest optical frequency at Γ, without any longitudinal shift, was typically 1.3% from the measured one (91 crystals) and the entropy at 298 K 1.2% (62), with nine in ten within about 6 and 4%, but one soft polar mode was 30% too low."}, "notes": ["The force constants are from frozen waves at 19 distinct wavevectors, on a superlattice that is at least 21 Å across.", "The LO–TO splitting is from Born charges and ε∞ found by perturbation theory with r²SCAN.", "The optical frequencies at Γ are without the shift of the longitudinal modes.", "The sums over the modes are given whether or not the crystal survives to each temperature, and leave out anharmonicity and thermal expansion.", "An instability between the calculated wavevectors could be missed, as could a weak one to a uniform strain.", "The Debye temperature is that of a Debye spectrum with the same mean frequency, and can lie far from the usual one, which rests on the sound waves.", "The dispersion's lines are in the reciprocal axes of the conventional cell, and run from Γ up to the wave that doubles the primitive cell. A point with * is interpolated, which is least sure for the lowest branches, and can make a real mode imaginary. At ζ = 0 the longitudinal modes have their shift for that direction.", "The remaining notes are on the crystal's structure and ground state.", "A real form can lie above another if it is made at high pressure or temperature. DFT can also misrank two forms, as r²SCAN puts rutile above anatase, and hcp Co above bcc.", "The gap in r²SCAN is typically 20 to 30% too narrow, by our tests."], "structure": {"cell": {"a": 5.473}, "sites": [["Mg", "4a", 0, 0, 0], ["Se", "4b", 0.5, 0.5, 0.5]], "relaxed_in": "r²SCAN", "starting_structure": "a measured one from the Crystallography Open Database"}, "values": {"has_imaginary_modes": false, "highest_frequency_cm-1": 333, "optical_frequencies_at_gamma_cm-1": [182, 182, 182], "highest_longitudinal_frequency_at_gamma_cm-1": 314, "frequencies_at_zone_boundary_cm-1": {"X": [88, 88, 131, 196, 196, 216], "L": [102, 102, 178, 184, 184, 333]}, "dispersion_cm-1": {"(ζ, 0, 0)": {"ζ = 0": [0, 0, 0, 182, 182, 314], "ζ = 1/4": [48, 48, 80, 185, 185, 297], "ζ = 1/2": [76, 76, 145, 190, 190, 249], "ζ = 3/4": [86, 86, 159, 194, 194, 212], "ζ = 1": [88, 88, 131, 196, 196, 216]}, "(ζ, ζ, 0)": {"ζ = 0": [0, 0, 0, 182, 182, 314], "ζ = 1/4": [65, 68, 107, 180, 187, 308], "ζ = 1/2": [105, 112, 163, 179, 199, 276], "ζ = 3/4": [105, 129, 143, 187, 211, 227], "ζ = 1": [88, 88, 131, 196, 196, 216]}, "(ζ, ζ, ζ)": {"ζ = 0": [0, 0, 0, 182, 182, 314], "ζ = 1/8*": [41, 41, 73, 179, 179, 315], "ζ = 1/4": [75, 75, 130, 182, 182, 323], "ζ = 3/8*": [96, 96, 166, 184, 184, 328], "ζ = 1/2": [102, 102, 178, 184, 184, 333]}}, "density_of_states": {"bin_width_cm-1": 20, "percent_of_modes": [0, 0, 1, 2, 9, 15, 10, 10, 3, 25, 10, 3, 3, 3, 3, 3, 1]}, "mean_frequency_cm-1": 167, "mean_frequency_by_element_cm-1": {"Mg": 201, "Se": 133}, "debye_temperature_of_the_mean_frequency_K": 320, "widest_gap_cm-1": 0, "zero_point_energy_meV_per_atom": 31.0, "vibrational_free_energy_meV_per_atom": {"50 K": 31, "100 K": 27, "200 K": 9, "298 K": -20, "600 K": -152, "1000 K": -386}, "vibrational_entropy_J_per_K_mol_atoms": {"50 K": 2.6, "100 K": 10.4, "200 K": 23.7, "298 K": 32.8, "600 K": 49.7, "1000 K": 62.3}, "isochoric_heat_capacity_J_per_K_mol_atoms": {"50 K": 6.6, "100 K": 15.8, "200 K": 21.9, "298 K": 23.5, "600 K": 24.6, "1000 K": 24.8}, "isochoric_specific_heat_at_298_K_J_per_g_K": 0.455, "mean_on_site_force_constant_N_per_m": {"Mg": 62, "Se": 91}, "rms_displacement_along_one_axis_at_298_K_Å": {"Mg": 0.106, "Se": 0.087}, "rms_displacement_along_one_axis_at_0_K_Å": {"Mg": 0.062, "Se": 0.042}}, "measured": ["Measured: heat capacity 23.99 J/(K·mol of atoms) (rock salt, 298 K).", "Measured: heat capacity 47.98 J/(mol K), or 23.99 J/(K·mol of atoms) (rock salt, 298 K).", "Measured: standard entropy 62.76 J/(mol K) (rock salt, 298 K)."], "ground_state": {"method": "r²SCAN", "program": "dft", "energy_above_hull_meV_per_atom": 11, "magnetic_order": "none"}, "notes_on_the_results": {"notes": ["The zone's boundary is listed only where a wave doubles the cell. The softest mode there has 69% of its kinetic energy on Se and 31% on Mg, and moves the atoms mostly across the wavevector. Mg moves furthest.", "The spectrum has no gap wider than 6 cm⁻¹.", "The remaining notes are on the crystal's structure and ground state.", "The crystal lies 11 meV per atom above another structure of this formula, one from the Materials Project in space group P6_3mc."]}, "run_times": {"this_property": ["r²SCAN single point, 12 runs: from 5 s (2 atoms, 8×8×8 k-mesh) to 47 s (8 atoms, 128 k-points) on 4 vCPUs, summing to 4.8 min.", "r²SCAN single point, 17 runs (16 atoms, 64 k-points): 11 to 24 s each on 16 vCPUs (AMD EPYC), summing to 4.3 min.", "r²SCAN DFPT permittivity and Born charges with their ground state (2 atoms, 6×6×6 k-mesh, further k-points of its own for the field's response): 7 s on 4 vCPUs (AMD EPYC).", "phonopy, phonon spectrum and thermal properties from given force constants (2 atoms): 2 s on 4 vCPUs (AMD EPYC).", "phonopy, phonon density of states from given force constants (2 atoms): 6 s on 4 vCPUs (AMD EPYC).", "phonopy, phonon dispersion from given force constants (2 atoms): 3 s on 4 vCPUs (AMD EPYC).", "Together these used 90 vCPU-minutes."]}}